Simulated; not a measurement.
{"formula": "DyPdBi", "space_group": "F-43m", "property": "infrared spectrum", "method": {"name": "r²SCAN, from the harmonic vibrations at Γ and the Born charges", "program": "our DFT code", "known_error": "In our tests of r²SCAN on 200 measured infrared and Raman lines of 41 crystals, half of the frequencies were within 1.6% and nine in ten within 7%, soft ones worst, but no intensity was compared with a measurement; none of those tests used our PAW files with 4f in the core."}, "notes": ["By symmetry, the optical modes are 2T2, seen in both Raman and infrared spectra.", "Only a few kinds of bond are examined in naming a mode's motion, so it may also stretch others.", "The lines are at their harmonic, transverse frequencies. Stability away from Γ wasn't calculated. Intensities are areas, averaged over directions and for a mole of the formula as it's written. A relative one has the largest as 100. Only the main shares of the kinetic energy are given.", "The remaining notes are on the crystal's structure and ground state.", "Dy is calculated as trivalent, with its 4f electrons held in the core, so their moment and levels are left out. Its PAW file is pslibrary's, regenerated with an added f projector that was set by agreement with VASP.", "Without spin–orbit coupling, the gap in r²SCAN of a compound of Pb, Bi or Po can be far wider than the real one, as it is in PbTe and Bi₂Te₃.", "The ground state's values with spin–orbit coupling are our DFT code's without it, plus the changes that VASP finds in r²SCAN, since our DFT code can't add it with our PAW files that hold 4f electrons in the core."], "caution": "Some of these results are doubtful; see the notes after them.", "values": {"infrared_active_lines": 2, "strongest_line_cm-1": null}, "structure": {"cell": {"a": 6.668}, "sites": [["Dy", "4a", 0, 0, 0], ["Pd", "4c", 0.25, 0.25, 0.25], ["Bi", "4b", 0.5, 0.5, 0.5]], "relaxed_in": "r²SCAN", "starting_structure": "a calculated one from the Materials Project"}, "ground_state": {"method": "r²SCAN", "program": "our DFT code", "energy_above_hull_meV_per_atom": 0, "magnetic_order_without_4f_moments": "none"}, "notes_on_the_results": {"notes": ["In r²SCAN the gap is only 0.09 eV, under our limit of 0.1 eV, below which the response to a field may not be converged. So the spectrum's numbers are only as calculated, and none but the number of lines counts as a value.", "The Born charges, as means over directions and each element's atoms, are 2.46 for Dy, −1.55 for Pd and −0.91 for Bi. A flat surface's strongest phonon polariton, at which the permittivity is −1, lies at 142 cm⁻¹.", "Spin–orbit coupling closes the gap in r²SCAN, so these values, which leave it out, may be far off."]}, "run_times": {"this_property": ["Our DFT code, r²SCAN DFPT Γ-point phonons, permittivity and Born charges with their ground state (3 atoms, 8×8×8 k-mesh, 10×10×10 non-uniform k-mesh for the field's response in a reduced basis): 4.4 min on 4 vCPUs (Intel Xeon)."]}}